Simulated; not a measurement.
{"formula": "Mg5Pd10Si16", "space_group": "F-43m", "property": "orbital make-up of the electronic states", "method": {"name": "r²SCAN, with Löwdin's projections of the states", "program": "our DFT code", "known_error": "In our tests on 61 crystals, our DFT code and VASP agreed within 0.05 eV on a centre and 1 point on a share nine times in ten, but another choice of orbitals often changes a share by 10 to 60% of itself, and typically moves a centre by 0.1 eV, or by 0.3 for an early metal's d and 0.7 for a metal's p."}, "notes": ["Our DFT code projects the states on free atoms' orbitals, made orthogonal by Löwdin's method, and our own script averages over energy, so counts and shares are approximate.", "A shell's centre is the mean energy of the middle 80% of its filled states, over all its element's atoms, and its marks are the means around their 10% and 90% points. Its count includes its share of the bonds, so a formally empty shell has one too.", "Energies are from the Fermi level, and states are counted down to −12 eV, or −17 for Si 3p. A shell may have gaps between its marks, so its centre is a mean and needn't be a level. Weight in a distant band can pull a mark far out, and the centre too.", "Densities of states are of both spins, and are converged to about 5%, except beside narrow peaks and in dips. Those at the Fermi level are averaged over about 0.1 eV, so beside a steep edge they take in its tail.", "The rest of the states lies in shells that aren't named, such as most elements' outer s, or in no orbital, as between the atoms. Most metals' empty p shells aren't projected on, so their neighbours' counts and shares take in part of that weight."], "structure": {"cell": {"a": 12.579}, "sites": [["Mg", "4a", 0, 0, 0], ["Mg", "16e", 0.3464, 0.3464, 0.3464], ["Pd", "16e", 0.1271, 0.1271, 0.1271], ["Pd", "24f", 0.2637, 0, 0], ["Si", "16e", 0.5717, 0.5717, 0.5717], ["Si", "48h", 0.1838, 0.1838, 0.955]], "relaxed_in": "r²SCAN", "starting_structure": "a measured one from the Crystallography Open Database"}, "values": {"filled_shells": {"Pd 4d": {"electrons_per_atom": 9.3, "centre_eV": -4.74, "lower_mark_eV": -6.6, "upper_mark_eV": -3.0}, "Si 3p": {"electrons_per_atom": 2.9, "centre_eV": -4.79, "lower_mark_eV": -9.4, "upper_mark_eV": -1.6}}, "states_at_the_fermi_level_per_eV_per_atom": 0.2, "mean_states_per_eV_per_atom_in_ranges_from_the_fermi_level": {"−1.5 to 0 eV": 0.17, "−0.3 to 0 eV": 0.19, "0 to 0.3 eV": 0.31, "0 to 1.5 eV": 0.31}, "shares_at_the_fermi_level_percent": {"Si 3p": 45, "Pd 4d": 21, "the rest": 34}, "states_at_the_fermi_level_per_eV_per_atom_of_its_element": {"Pd 4d": 0.13, "Si 3p": 0.17}}, "ground_state": {"method": "r²SCAN", "program": "our DFT code", "energy_above_hull_meV_per_atom": 3, "magnetic_order": "none"}, "notes_on_the_results": {"notes": ["Within 1.5 eV of the Fermi level the density of states, per eV and atom and averaged over about 0.1 eV, is highest (0.49) at the lower end of that range. Within 1.5 eV of the Fermi level it is lowest (0.003) at −0.65 eV."]}, "run_times": {"this_property": ["Our DFT code, r²SCAN single point with density of states (31 atoms, 5×5×5 k-mesh, 9×9×9 k-mesh for the density of states): 75 s on 16 vCPUs (AMD EPYC)."]}}